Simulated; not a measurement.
{"formula": "LaY2N3", "space_group": "C2/m", "property": "electric field gradients and quadrupole couplings", "method": {"name": "r²SCAN", "program": "dft", "known_error": "In our tests on 74 crystals, 83 quadrupole couplings of various elements lay typically 10% from the measured ones, and within 25% four times in five, though small ones can be far off."}, "notes": ["The gradients are for atoms at rest. Vzz is the tensor's principal value of largest size. A coupling is the size of eQVzz/h, for the isotope's tabulated quadrupole moment Q (Stone, IAEA, INDC(NDS)-0833, 2021). A site's number counts its element's sites in the structure's order."], "caution": "Some of these results are doubtful; see the notes after them.", "values": {"sites": {"La": {"Vzz_1e21_V_per_m2": -2.84, "asymmetry": 0.11, "isotope": "139La", "quadrupole_coupling_size_MHz": 14.2, "highest_NQR_line_MHz": 3.03}, "Y1": {"Vzz_1e21_V_per_m2": -2.54, "asymmetry": 0.1}, "Y2": {"Vzz_1e21_V_per_m2": 5.59, "asymmetry": 0.24}, "Y3": {"Vzz_1e21_V_per_m2": -2.94, "asymmetry": 0.82}, "N1": {"Vzz_1e21_V_per_m2": 1.19, "asymmetry": 0.48, "Vzz_axis": "towards a neighbouring Y", "isotope": "14N", "quadrupole_coupling_size_MHz": 0.587, "highest_NQR_line_MHz": 0.51}, "N2": {"Vzz_1e21_V_per_m2": 1.29, "asymmetry": 0.27, "Vzz_axis": "towards a neighbouring Y", "isotope": "14N", "quadrupole_coupling_size_MHz": 0.635, "highest_NQR_line_MHz": 0.52}}}, "structure": {"cell": {"a": 6.165, "b": 10.684, "c": 6.171, "beta": 109.42}, "sites": [["La", "4g", 0, 0.3328, 0], ["Y", "2a", 0, 0, 0], ["Y", "2d", 0, 0.5, 0.5], ["Y", "4h", 0, 0.1636, 0.5], ["N", "4i", 0.2358, 0, 0.7407], ["N", "8j", 0.2478, 0.161, 0.2603]], "relaxed_in": "r²SCAN", "starting_structure": "a calculated one from the Alexandria database"}, "ground_state": {"method": "r²SCAN", "program": "dft", "energy_above_hull_meV_per_atom": 50, "magnetic_order": "none"}, "notes_on_the_results": {"notes": ["By Löwdin's projections, N1's p orbital along the axis of Vzz holds 1.40 electrons, and the two across it 1.42 each on average; N2's p orbital along the axis of Vzz holds 1.40 electrons, and the two across it 1.42 each on average. These counts move charge from anions to cations, so they compare only between sites with like neighbours, and to about 0.03 electron. In our tests an imbalance of under 0.2 electron followed the gradient poorly.", "Where the asymmetry is near 1, Vzz's sign and axis say little.", "The remaining notes are on the crystal's structure and ground state.", "At its size, the gap in r²SCAN is typically 20 to 40% too narrow, by our tests, and can be under half the real one."]}, "run_times": {"this_property": ["r²SCAN single point with electric field gradients (12 atoms, 6×6×6 k-mesh): 12 s on 4 vCPUs (AMD EPYC).", "r²SCAN single point (12 atoms, 6×6×6 k-mesh): 21 s on 4 vCPUs (AMD EPYC).", "Together these used 2.2 vCPU-minutes."]}}